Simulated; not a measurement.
{"formula": "Pt7BiSb2", "space_group": "I4/mmm", "property": "orbital make-up of the electronic states", "method": {"name": "r²SCAN, with Löwdin's projections of the states", "program": "our DFT code", "known_error": "In our tests on 61 crystals, our DFT code and VASP agreed within 0.05 eV on a centre and 1 point on a share nine times in ten, but another choice of orbitals often changes a share by 10 to 60% of itself, and typically moves a centre by 0.1 eV, or by 0.3 for an early metal's d and 0.7 for a metal's p."}, "notes": ["Our DFT code projects the states on free atoms' orbitals, made orthogonal by Löwdin's method, and our own script averages over energy, so counts and shares are approximate.", "A shell's centre is the mean energy of the middle 80% of its filled states, over all its element's atoms, and its marks are the means around their 10% and 90% points. Its count includes its share of the bonds, so a formally empty shell has one too.", "Energies are from the Fermi level, and states are counted down to −12 eV, or −17 for Bi 6s, Bi 6p, Sb 5s and Sb 5p. A shell may have gaps between its marks, so its centre is a mean and needn't be a level. Weight in a distant band can pull a mark far out, and the centre too.", "Densities of states are of both spins, and are converged to about 5%, except beside narrow peaks and in dips. Those at the Fermi level are averaged over about 0.1 eV, so beside a steep edge they take in its tail.", "The rest of the states lies in shells that aren't named, such as most elements' outer s, or in no orbital, as between the atoms. Most metals' empty p shells aren't projected on, so their neighbours' counts and shares take in part of that weight.", "These states are calculated without spin–orbit coupling, which would split Bi 6p, Pt 5d and Sb 5p."], "values": {"filled_shells": {"Pt 5d": {"electrons_per_atom": 9.1, "centre_eV": -3.4, "lower_mark_eV": -5.7, "upper_mark_eV": -1.5}, "Bi 6s": {"electrons_per_atom": 1.8, "centre_eV": -11.29, "lower_mark_eV": -13.2, "upper_mark_eV": -2.1}, "Bi 6p": {"electrons_per_atom": 3.0, "centre_eV": -5.23, "lower_mark_eV": -7.4, "upper_mark_eV": -1.2}, "Sb 5s": {"electrons_per_atom": 1.6, "centre_eV": -10.66, "lower_mark_eV": -11.9, "upper_mark_eV": -3.1}, "Sb 5p": {"electrons_per_atom": 3.2, "centre_eV": -5.09, "lower_mark_eV": -7.2, "upper_mark_eV": -1.4}}, "states_at_the_fermi_level_per_eV_per_atom": 0.28, "mean_states_per_eV_per_atom_in_ranges_from_the_fermi_level": {"−1.5 to 0 eV": 0.54, "−0.3 to 0 eV": 0.37, "0 to 0.3 eV": 0.33, "0 to 1.5 eV": 0.46}, "shares_at_the_fermi_level_percent": {"Pt 5d": 53, "Bi 6p": 9, "Sb 5p": 9, "Sb 5s": 7, "Bi 6s": 2, "the rest": 20}, "states_at_the_fermi_level_per_eV_per_atom_of_its_element": {"Pt 5d": 0.21, "Bi 6s": 0.052, "Bi 6p": 0.25, "Sb 5s": 0.098, "Sb 5p": 0.13}}, "structure": {"cell": {"a": 3.975, "c": 23.687}, "sites": [["Pt", "2a", 0, 0, 0], ["Pt", "4d", 0, 0.5, 0.25], ["Pt", "8g", 0, 0.5, 0.0956], ["Bi", "2b", 0, 0, 0.5], ["Sb", "4e", 0, 0, 0.1709]], "relaxed_in": "r²SCAN", "starting_structure": "a calculated one from the Alexandria database"}, "ground_state": {"method": "r²SCAN", "program": "our DFT code", "energy_above_hull_meV_per_atom": 65, "magnetic_order": "none"}, "notes_on_the_results": {"notes": ["Within 1.5 eV of the Fermi level the density of states, per eV and atom and averaged over about 0.1 eV, is highest (1.03) at −1.30 eV. Within 1.5 eV of the Fermi level it is lowest (0.26) at −0.40 eV."]}, "run_times": {"this_property": ["Our DFT code, r²SCAN single point with density of states (10 atoms, 9×9×9 k-mesh, 17×17×17 k-mesh for the density of states): 23 s on 16 vCPUs (AMD EPYC)."]}}